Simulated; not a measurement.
{"formula": "Ag2S", "space_group": "Cmcm", "property": "elastic stiffness", "method": {"name": "r²SCAN, from the stresses under strains of about 1% with the atoms relaxed, at 0 K", "program": "dft", "known_error": "In our tests of r²SCAN on semiconductors and insulators without moments, the bulk modulus was typically 6% from the measured one (167 crystals), and the shear modulus 4%, mostly too high (57)."}, "notes": ["The constants are the independent ones, in Voigt's notation, with x along a and y in the plane of a and b.", "The first three moduli are a polycrystal's, as Hill's means of Reuss's and Voigt's bounds, and they give the sound speeds and the Debye temperature. The hydrostatic bulk modulus is a single crystal's, in the limit of zero pressure. The minimum conductivity is Cahill's estimate of what vibrations alone would carry in the same solid fully disordered, at high temperature, and isn't the crystal's.", "An elastically stable crystal can still have unstable vibrations.", "The remaining notes are on the crystal's structure and ground state.", "r²SCAN puts Cu's and Ag's filled d levels too high, so such a compound's gap is typically 0.6 to 1.1 eV too narrow, and can close."], "caution": "Some of these results are doubtful; see the notes after them.", "values": {"bulk_modulus_GPa": 35.2, "shear_modulus_GPa": 9.3, "young_modulus_GPa": 25.8, "poisson_ratio": 0.38, "elastically_stable": true, "elastic_constants_GPa": {"C11": 118, "C12": 55.9, "C13": 31.9, "C22": 50.8, "C23": 18.7, "C33": 29.8, "C44": 5.3, "C55": 8.5, "C66": 8.6}, "density_g_per_cm3": 6.73, "hydrostatic_bulk_modulus_GPa": 24.7, "bulk_modulus_bounds_GPa": [24.7, 45.7], "shear_modulus_bounds_GPa": [8.1, 10.6], "universal_anisotropy_index": 2.4, "bulk_over_shear_modulus": 3.77, "young_moduli_along_x_y_z_GPa": [50.9, 23.7, 20.6], "linear_compressibilities_along_x_y_z_per_TPa": [-8.11, 17.0, 31.6], "longitudinal_sound_speed_km_per_s": 2.66, "transverse_sound_speed_km_per_s": 1.18, "mean_sound_speed_km_per_s": 1.33, "debye_temperature_K": 145, "minimum_lattice_thermal_conductivity_W_per_m_K": 0.37}, "measured": ["Measured on Ag2S (α, monoclinic, P21/c): Debye temperature 70 K.", "Measured on Ag2S (P21/c): density 7.32 g/cm³ (293 K).", "Measured on Ag2S (argentite/acanthite): density 7.3 g/cm³.", "Measured on Ag2S (acanthite, P21/c): density 7.2 g/cm³ (printed as specific gravity)."], "structure": {"cell": {"a": 4.76, "b": 6.963, "c": 7.378}, "sites": [["Ag", "4a", 0, 0, 0], ["Ag", "4c", 0, 0.387, 0.25], ["S", "4c", 0, 0.775, 0.25]], "relaxed_in": "r²SCAN", "starting_structure": "a calculated one from the Materials Project"}, "ground_state": {"method": "r²SCAN", "program": "dft", "energy_above_hull_meV_per_atom": 0, "magnetic_order": "none"}, "notes_on_the_results": {"notes": ["The crystal is so anisotropic that its polycrystal's bulk modulus, and what follows from that, is only a rough guide.", "The remaining notes are on the crystal's structure and ground state.", "The crystal's relaxation began in space group C2/m with 6 atoms in the primitive cell, and ended within 0.03 Å of the higher symmetry of space group Cmcm.", "Only estimates put some other structures of this formula higher, so one may still be lower. They rest partly on a stored DFT result in the DFT code's r²SCAN+rVV10, shifted by a fit to the scale of the DFT code's r²SCAN, and partly on a structure that a learned potential relaxed, and DFT didn't."]}, "run_times": {"this_property": ["r²SCAN relaxation in a fixed cell for the elastic constants, 5 runs (6 atoms, 144 k-points): from 11 s (1 step) to 24 s (4 steps) on 4 vCPUs (Intel Xeon), summing to 1.7 min.", "r²SCAN relaxation in a fixed cell for the elastic constants, 4 runs (6 atoms, 144 k-points): from 8 s (3 steps) to 11 s (5 steps) on 16 vCPUs (Intel Xeon), summing to 39 s.", "Together these used 17 vCPU-minutes."]}}